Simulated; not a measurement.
{"formula": "La4RuSe2S", "space_group": "P2/m", "property": "Bader charges", "method": {"name": "r²SCAN+rVV10, with Bader's analysis of the density", "program": "our DFT code", "known_error": "In our tests on over 100 crystals, our DFT code's and VASP's mean charges of an element differed by 0.01 e in the median, and by about 0.3 e at most, in perchlorates, where our DFT code's match a calculation with all the electrons."}, "notes": ["A Bader charge is not an oxidation state: in a salt it's usually smaller, and in an alloy it also counts how the atoms share the space.", "Our own script averages the atoms' charges, and gives any maximum of the density on a bond between two like atoms of a non-metal or metalloid to those atoms.", "Electrons between the atoms, as in an electride, count as an atom's unless the density has a maximum there."], "values": {"mean_charges_e": {"La": 1.52, "Ru": -1.85, "Se": -1.38, "S": -1.48}, "mean_basin_volumes_Å3": {"La": 23.0, "Ru": 31.6, "Se": 33.5, "S": 28.8}}, "structure": {"cell": {"a": 7.348, "b": 4.191, "c": 7.469, "beta": 107.54}, "sites": [["La", "2m", 0.2383, 0, 0.775], ["La", "2n", 0.2389, 0.5, 0.2315], ["Ru", "1a", 0, 0, 0], ["Se", "1f", 0, 0.5, 0.5], ["Se", "1g", 0.5, 0, 0.5], ["S", "1e", 0.5, 0.5, 0]], "relaxed_in": "r²SCAN+rVV10", "starting_structure": "a calculated one from the Alexandria database"}, "ground_state": {"method": "r²SCAN+rVV10", "program": "our DFT code", "energy_above_hull_meV_per_atom": 37, "magnetic_order": "none"}, "run_times": {"this_property": ["Our DFT code, r²SCAN+rVV10 single point with Bader charges (8 atoms, 384 k-points): 25 s on 16 vCPUs (Intel Xeon)."]}}